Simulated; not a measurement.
{"formula": "CsRb2PuI8", "space_group": "P2/m", "property": "relaxed structure and formation energy", "method": {"name": "r²SCAN+U (U = 1 eV on Pu)", "program": "dft", "known_error": "On 18 oxides and halides of Np and Pu in our tests, each left out of the fit of its elements' energies, it missed measured formation enthalpies by 0.04 eV per atom on average, but, partly against estimated enthalpies, it put some halides 0.05 to 0.27 too low."}, "notes": ["A learned potential took the relaxation's first steps, and DFT finished it. No distortion of lower symmetry was looked for, except any that an order of spins or orbitals brings, so the crystal may be unstable against one.", "The values with spin–orbit coupling rest on a further run, with no atom moved and the spins started along c. All the others leave it out.", "The hull is built from a list of measured and predicted phases of these elements, in the same method. Most of those were relaxed by a learned potential and then loosely by DFT, which in a few left the potential's cell as it was.", "The energies of the metals with a U, and of O₂, F₂ and Cl₂, each have a shift that is fitted to measured formation enthalpies.", "The density takes Pu's mass number as 244.", "The states at the Fermi level are averaged over about 0.1 eV.", "A label such as I1 counts that element's sites, in the structure's order.", "The formation energy is relative to bcc Cs, bcc Rb, Pu's fitted energy and solid I₂.", "Our list of phases has no other structure of this formula, so none was compared.", "The moments on plutonium are the spins alone, without the orbital moment, which opposes the spin and is usually as large or larger. The real moments on plutonium, and their order, may be quite different, or they may vanish.", "Plutonium has no stable isotope, so this crystal is radioactive.", "The formation energy isn't corrected for spin–orbit coupling.", "r²SCAN+U can choose the wrong magnetic order, or give one to a crystal that really has none."], "caution": "Some of these results are doubtful; see the notes after them.", "values": {"formation_energy_eV_per_atom": -1.367, "energy_above_hull_meV_per_atom": 46, "band_gap_eV": 0.0, "states_at_fermi_level_per_eV_per_atom": 0.29, "unenhanced_sommerfeld_coefficient_mJ_per_K2_per_mol_of_atoms": 0.67, "density_g_per_cm3": 4.71, "volume_Å3_per_atom": 45.96, "magnetic_order": "ferrimagnetic", "kind_of_order_is_decided_in_this_method": false, "net_moment_μB_per_formula_unit": 0.27, "band_gap_with_spin_orbit_eV": 0.0, "states_at_fermi_level_with_spin_orbit_per_eV_per_atom": 0.31, "dimensions_of_bonding": 3, "is_polar": false, "nearest_neighbours_Å": {"Pu–I": 3.02, "I–I": 3.23, "Rb–I": 3.68, "Cs–I": 4.04}, "neighbours": {"Cs": "12 I at 4.04 to 4.45 Å [distorted CsI₁₂ icosahedron]", "Rb": "10 I at 3.68 to 4.23 Å", "Pu": "6 I (4 at 3.02 and 2 at 3.05 Å) [PuI₆ octahedron, angles 83 to 97°]", "I1": "1 Pu at 3.05 Å, 2 Cs at 4.04 and 4.15 Å and 2 Rb at 4.23 Å", "I2": "2 I at 3.23 and 3.32 Å (179° apart), 2 Rb at 3.68 and 3.69 Å and 2 Cs at 4.45 Å", "I3": "1 Pu at 3.02 Å, 3 Rb (1 at 3.75, 1 at 3.84 and 1 at 3.89 Å) and 1 Cs at 4.26 Å"}, "lowest_mixture_of_other_formulas": [{"formula": "Rb2PuI5", "space_group": "Pnma", "share_of_atoms": 0.667, "formation_energy_eV_per_atom": -1.639, "structure_is_by_analogy": true}, {"formula": "CsI3", "space_group": "Pnma", "share_of_atoms": 0.333, "formation_energy_eV_per_atom": -0.958, "structure_is_from": "the Materials Project"}], "energy_above_that_mixture_meV_per_atom": 46}, "structure": {"cell": {"a": 6.547, "b": 8.301, "c": 10.671, "beta": 107.99}, "sites": [["Cs", "1a", 0, 0, 0], ["Rb", "2n", 0.3336, 0.5, 0.6758], ["Pu", "1c", 0, 0, 0.5], ["I", "2m", 0.3679, 0, 0.7583], ["I", "2n", 0.2471, 0.5, 0.0009], ["I", "4o", 0.1824, 0.2568, 0.3639]], "relaxed_in": "r²SCAN+U (U = 1 eV on Pu)", "before_relaxation": {"source": "a calculated one from the Alexandria database", "space_group": "P2/m", "cell": {"a": 6.741, "b": 8.337, "c": 10.795, "beta": 107.54}, "sites": [["Cs", "1a", 0, 0, 0], ["Rb", "2n", 0.3331, 0.5, 0.6839], ["Pu", "1c", 0, 0, 0.5], ["I", "2m", 0.36, 0, 0.748], ["I", "2n", 0.2477, 0.5, 0.0025], ["I", "4o", 0.1832, 0.2556, 0.3714]]}}, "notes_on_the_results": {"notes": ["The magnetic order is undecided, since the lowest states are too close to rank with confidence.", "The pattern of the opposed spins is in doubt, since the order that was lowest in rougher runs seems to lack a change of structure by which the ground state gained.", "An order of the f orbitals shifts atoms by up to 0.04 Å, which is averaged out in the structure that is given. Before that averaging, half of Pu has 6 I (4 at 3.05 and 2 at 3.08 Å) and half has 6 I (4 at 3.00 and 2 at 3.02 Å).", "Occupations of the f shells' natural orbitals, out of 1 for each spin, with U = 1 eV on Pu: half of Pu, majority 0.99 × 4, 0.61, 0.18, 0.16 and minority 0.06 × 2, 0.04, 0.02 × 3, 0.00; half of Pu, majority 0.99 × 4, 0.36, 0.33, 0.07 and minority 0.09 × 2, 0.06, 0.03 × 2, 0.02, 0.00. These 5f orbitals are found without spin–orbit coupling, which would mix them, so the real states are combinations of them.", "The electrons with a U may settle in several states, and this is the lowest that a search found in this cell. The orbitals with a U have less symmetry than the starting structure, and the atoms were free to follow.", "The crystal comes out as a metal with its U, which suits insulators: a U favours moments, and an order of charges or orbitals that would open a gap can be missed."]}, "run_times": {"relaxation_and_ground_state": ["The learned potential PET-OMat, first guess at the structure, which DFT may not use (12 atoms): 8 s on 4 vCPUs (Intel Xeon).", "r²SCAN+U single point, 2 runs (12 atoms, 24 k-points, spin-polarised): 2.5 to 3.6 min each on 4 vCPUs (Intel Xeon).", "r²SCAN+U single point, 16 runs (spin-polarised, light settings): from 39 s (24 atoms, 9 k-points) to 8.7 min (24 atoms, 24 k-points) on 16 vCPUs (Intel Xeon), summing to 38 min.", "r²SCAN+U search for the lowest filling of the orbitals, 2 runs (spin-polarised, light settings): 87 s (24 atoms, 3 k-points) and 6.9 min (12 atoms, 6 k-points) on 4 vCPUs (Intel Xeon).", "r²SCAN+U relaxation, 8 runs (spin-polarised): from 8.3 min (12 atoms, 72 k-points, 8 steps) to 39 min (24 atoms, 45 k-points, 7 steps) on 16 vCPUs (Intel Xeon), summing to 3.1 h.", "r²SCAN+U single point with band energies (24 atoms, 90 k-points, bands at 91 k-points, spin-polarised): 12 min on 16 vCPUs (Intel Xeon).", "r²SCAN+U single point with density of states (24 atoms, 18 k-points, 144-point k-mesh for the density of states, spin-polarised): 3.4 min on 16 vCPUs (Intel Xeon).", "r²SCAN+U+SOC single point with density of states (24 atoms, 18 k-points, 144-point k-mesh for the density of states): 59 min on 16 vCPUs (Intel Xeon).", "Together these used 81 vCPU-hours."]}}